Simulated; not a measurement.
{"formula": "LiMnCrTi3(PO4)6", "space_group": "R3", "property": "relaxed structure and formation energy", "method": {"name": "r²SCAN+U (U = 1.7 eV on Mn, 1 eV on Cr and 1.4 eV on Ti)", "program": "dft", "known_error": "On oxides and halides with a U in our tests, it missed measured formation enthalpies by 0.03 eV per atom and volumes by 1% on average. Its competing phases and elements may have used any of our builds. Put on one zero, their energies agreed within 0.13 meV per atom in nine of ten, but about one magnetic run in fifty ended in another state."}, "notes": ["A learned potential took the relaxation's first steps, and DFT finished it. No distortion of lower symmetry was looked for, except any that an order of spins or orbitals brings, so the crystal may be unstable against one.", "The hull is built from a list of measured and predicted phases of these elements, in the same method. Most of those were relaxed by a learned potential and then loosely by DFT, which in a few left the potential's cell as it was.", "The energies of the metals with a U, and of O₂, F₂ and Cl₂, each have a shift that is fitted to measured formation enthalpies.", "A label such as Ti1 counts that element's sites, in the structure's order.", "Our list of phases has no other structure of this formula, so none was compared.", "The relaxed crystal is itself among the listed phases, one from the Materials Project.", "In our tests on oxides, the gap in r²SCAN with a U missed measured ones by 0.5 eV on average, and was about as often too wide as too narrow.", "r²SCAN+U can choose the wrong magnetic order, or give one to a crystal that really has none."], "caution": "Some of these results are doubtful; see the notes after them.", "structure": {"cell": {"a": 8.54, "c": 20.895}, "sites": [["Li", "3a", 0, 0, 0.0006], ["Mn", "3a", 0, 0, 0.4987], ["Cr", "3a", 0, 0, 0.3575], ["Ti", "3a", 0, 0, 0.1412], ["Ti", "3a", 0, 0, 0.6443], ["Ti", "3a", 0, 0, 0.8592], ["P", "9b", 0.0002, 0.7076, 0.7502], ["P", "9b", 0.0436, 0.3774, 0.9168], ["O", "9b", -0.001, 0.8105, 0.69], ["O", "9b", 0.0032, 0.1895, 0.1894], ["O", "9b", 0.0155, 0.1851, 0.918], ["O", "9b", 0.0238, 0.8367, 0.4217], ["O", "9b", 0.1422, 0.4711, 0.977], ["O", "9b", 0.1439, 0.6645, 0.4762], ["O", "9b", 0.1687, 0.6888, 0.7456], ["O", "9b", 0.1726, 0.4797, 0.2452]], "relaxed_in": "r²SCAN+U (U = 1.7 eV on Mn, 1 eV on Cr and 1.4 eV on Ti)", "before_relaxation": {"source": "a calculated one from the Materials Project", "space_group": "R3", "cell": {"a": 8.619, "c": 21.149}, "sites": [["Li", "3a", 0, 0, 0], ["Mn", "3a", 0, 0, 0.4991], ["Cr", "3a", 0, 0, 0.3567], ["Ti", "3a", 0, 0, 0.1416], ["Ti", "3a", 0, 0, 0.6446], ["Ti", "3a", 0, 0, 0.859], ["P", "9b", 0.0001, 0.7079, 0.7504], ["P", "9b", 0.0437, 0.3768, 0.9165], ["O", "9b", 0.0015, 0.8124, 0.6902], ["O", "9b", 0.004, 0.1897, 0.1895], ["O", "9b", 0.0202, 0.1865, 0.9178], ["O", "9b", 0.0234, 0.8363, 0.4215], ["O", "9b", 0.1404, 0.4704, 0.9766], ["O", "9b", 0.1469, 0.669, 0.4759], ["O", "9b", 0.1689, 0.6901, 0.7464], ["O", "9b", 0.1698, 0.4809, 0.2452]]}}, "values": {"formation_energy_eV_per_atom": -2.73, "energy_above_hull_meV_per_atom": 1, "band_gap_eV": 2.57, "gap_is_direct": false, "least_direct_gap_eV": 2.58, "density_g_per_cm3": 3.12, "volume_Å3_per_atom": 12.22, "magnetic_order": "ferrimagnetic", "kind_of_order_is_decided_in_this_method": false, "net_moment_μB_per_formula_unit": 2.0, "dimensions_of_bonding": 3, "is_polar": true, "nearest_neighbours_Å": {"P–O": 1.5, "Ti–O": 1.88, "Cr–O": 1.92, "Mn–O": 2.2, "Li–O": 2.22}, "neighbours": {"Li": "6 O (3 at 2.22 and 3 at 2.30 Å)", "Mn": "6 O (3 at 2.20 and 3 at 2.24 Å)", "Cr": "6 O (3 at 1.92 and 3 at 2.02 Å) [CrO₆ octahedron, angles 81 to 96°]", "Ti1, Ti2 and Ti3": "6 O at 1.88 to 2.03 Å [TiO₆ octahedron, angles 79 to 96°]", "P1 and P2": "4 O at 1.50 to 1.56 Å", "O1, O2 and O6": "1 P at 1.52 to 1.54 Å and 1 Ti at 1.88 to 1.91 Å (P–O–Ti 156 to 159°)", "O3 and O7": "1 P at 1.53 to 1.54 Å, 1 Ti at 1.95 to 1.99 Å and 1 Li at 2.22 to 2.30 Å", "O4": "1 P at 1.53 Å, 1 Cr at 2.02 Å and 1 Mn at 2.20 Å", "O5": "1 P at 1.50 Å and 1 Cr at 1.92 Å (P–O–Cr 154°)", "O8": "1 P at 1.56 Å, 1 Ti at 2.03 Å and 1 Mn at 2.24 Å"}, "shortest_distances_of_other_pairs_Å": {"Li–Ti": 2.94, "Mn–Cr": 2.95, "Mn–Ti": 3.04}, "lowest_mixture_of_other_formulas": [{"formula": "LiTi2(PO4)3", "space_group": "R-3c", "share_of_atoms": 0.5, "formation_energy_eV_per_atom": -2.833, "structure_is_from": "the Materials Project"}, {"formula": "MnCrTi(PO4)3", "space_group": "R3c", "share_of_atoms": 0.5, "formation_energy_eV_per_atom": -2.629, "structure_is_from": "the Materials Project"}], "energy_above_that_mixture_meV_per_atom": 1}, "notes_on_the_results": {"notes": ["Through its 6 O, Li shares faces with 2 Ti, and corners with 6 P. Through its 6 O, Mn shares faces with 1 Cr and 1 Ti, and corners with 6 P. Through its 6 O, Cr shares a face with 1 Mn, and corners with 6 P. Through their 6 O, Ti1 and Ti3 each share a face with 1 Li, and corners with 6 P. Through its 6 O, Ti2 shares a face with 1 Mn, and corners with 6 P. Through its 4 O, each P shares corners with 1 Li, 1 Mn, 1 Cr and 3 Ti.", "The formation energy is relative to bcc Li, Mn's fitted energy, Cr's fitted energy, Ti's fitted energy, black P (measured enthalpies usually start from red P or else from white P, which lies higher) and O₂'s fitted energy.", "The magnetic order is undecided, since the lowest states are too close to rank with confidence.", "Occupations of the d shells' natural orbitals, out of 1 for each spin, with U = 1 eV on Cr and 1.7 eV on Mn and 1.4 eV on Ti: Mn, majority 1.00 × 2, 0.99 × 3 and minority 0.07 × 2, 0.02 × 3; Cr, majority 0.98, 0.97 × 2, 0.27 × 2 and minority 0.22 × 2, 0.09 × 2, 0.08; Ti1, 0.27 × 2, 0.17 × 2, 0.15 in both spins; Ti2, 0.27 × 2, 0.17 × 2, 0.14 in both spins. Other sites are left out.", "The band gap is indirect, from a point near k = (0.27, 0.13, 1.13) to Γ. Both edges of the gap belong to the minority spin. The least direct gap within one spin lies at the zone-boundary point k = (0.5, 0, 0.5). Here k is in the reciprocal axes of the conventional cell."]}, "run_times": {"relaxation_and_ground_state": ["The learned potential PET-OMat, first guess at the structure, which DFT may not use (36 atoms): 11 s on 4 vCPUs (AMD EPYC).", "r²SCAN+U single point, 13 runs (spin-polarised): from 6 s (36 atoms, 3×3×3 k-mesh, light settings) to 36 s (36 atoms, 98 k-points) on 16 vCPUs, summing to 3.6 min.", "r²SCAN+U relaxation, 3 runs (spin-polarised): from 14 s (36 atoms, 3×3×3 k-mesh, 7 steps) to 20 s (72 atoms, 16 k-points, 6 steps) on 16 vCPUs (AMD EPYC), summing to 48 s.", "r²SCAN+U single point with band energies, 2 runs (36 atoms, 98 k-points, spin-polarised): 69 s (bands at 40 k-points) and 91 s (bands at 44 k-points) on 16 vCPUs (Intel Xeon).", "Together these used 1.9 vCPU-hours."]}}